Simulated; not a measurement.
{"formula": "Rb2NaZnCl5", "space_group": "Cmc2_1", "property": "spin–orbit splittings at the band edges", "method": {"name": "r²SCAN with spin–orbit coupling", "program": "dft", "known_error": "In our tests on 11 semiconductors with no atom heavier than tellurium, r²SCAN's split-off energies were typically 5% under the measured ones (in Carrier and Wei, arXiv:cond-mat/0403409), while its gaps are usually too narrow, and its spin splittings have had only one test against measurement (Sakano et al., arXiv:1205.3005)."}, "notes": ["The bands, and so the gap, were made self-consistent with spin–orbit coupling, with no atom moved.", "The remaining notes are on the crystal's structure and ground state.", "The gap of a halide in r²SCAN+rVV10 is typically 25 to 35% too narrow, by our tests."], "structure": {"cell": {"a": 4.044, "b": 18.296, "c": 13.4}, "sites": [["Rb", "4a", 0, 0.1223, 0], ["Rb", "4a", 0, 0.1398, 0.3627], ["Na", "4a", 0, 0.214, 0.6556], ["Zn", "4a", 0, 0.4422, 0.2531], ["Cl", "4a", 0, 0.0425, 0.6655], ["Cl", "4a", 0, 0.2972, 0.0253], ["Cl", "4a", 0, 0.322, 0.3002], ["Cl", "4a", 0, 0.3598, 0.6794], ["Cl", "4a", 0, 0.5017, 0.3987]], "relaxed_in": "r²SCAN+rVV10", "starting_structure": "a calculated one from the Alexandria database"}, "values": {"r²SCAN_gap_without_the_coupling_eV": 3.81, "r²SCAN_gap_with_the_coupling_eV": 3.8, "valence_top_at": "Γ", "conduction_bottom_at": "Γ", "valence_spin_splitting_meV": 0, "valence_spin_splitting_coefficient_α_eV_Å": "under 0.05", "conduction_spin_splitting_meV": 0, "conduction_spin_splitting_coefficient_α_eV_Å": "under 0.05"}, "ground_state": {"method": "r²SCAN+rVV10", "program": "dft", "energy_above_hull_meV_per_atom": 59, "magnetic_order": "none"}, "notes_on_the_results": {"notes": ["Without the coupling, neither edge is a threefold level that lies clear of the other bands, so no split-off energy is given.", "Spins at the valence edge: the band's two branches lie within 1 meV of each other. Near Γ they have no splitting that is linear in k, or one with a coefficient under 0.05 eV Å. The fit gives about 0.009, which is too small to be resolved here.", "Spins at the conduction edge: the band's two branches lie within 1 meV of each other. Near Γ they have no splitting that is linear in k, or one with a coefficient under 0.05 eV Å. The fit gives about 0.007, which is too small to be resolved here."]}, "run_times": {"this_property": ["r²SCAN single point, 2 runs (18 atoms): 16 s (20 k-points) and 47 s (80 k-points) on 4 vCPUs (Intel Xeon).", "r²SCAN single point with band energies (18 atoms, 20 k-points, bands at 54 k-points): 14 s on 16 vCPUs (Intel Xeon).", "r²SCAN single point with band energies (18 atoms, 20 k-points, bands at 5 k-points): 30 s on 4 vCPUs (Intel Xeon).", "r²SCAN+SOC single point with band energies (18 atoms, 20 k-points, with a search for the band edges over many further k-points): 1.9 min on 16 vCPUs (Intel Xeon).", "Together these used 41 vCPU-minutes."]}}